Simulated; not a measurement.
{"property": "capture of carriers at a defect's level", "host": "α-quartz SiO₂", "formula": "SiO2", "space_group": "P3_221", "defect": "As on a site of Si next to Ga on a site of Si", "symbol": "As_Si–Ga_Si", "level": "(+1/0)", "series": ["Capture at the levels of As_Si–Ga_Si in α-quartz SiO₂", "Capture at the (+1/0) level of As_Si in α-quartz SiO₂, alone and with a neighbouring defect", "Capture at the (+1/0) level of Ga_Si in α-quartz SiO₂, alone and with a neighbouring defect"], "method": "Every value is calculated by DFT, and not measured, in our plane-wave PAW DFT code. Each is under its method's name: the screened hybrid HSE06; DD-r²SCAN, which is r²SCAN with a share of 1/ε∞ = 0.417 of unscreened exact exchange; the middle-range hybrid HISS; or plain r²SCAN, whose gap is too narrow. The cell has 144 sites, on r²SCAN's lattice, with one mean-value k-point and smooth cutoffs centred on 510 eV (HSE06 and HISS) and 540 eV (DD-r²SCAN and r²SCAN). Each charge's start came from a search of many sites, shapes and spins in r²SCAN and HSE06, on an earlier build. HSE06 relaxed those starts. To find two states that a downhill path joins, one charge's structure is then given the other charge and relaxed. Each method relaxed both states at those spins, and followed each along the line through the minima, with closed shells kept unpolarised. Lower electronic states were searched for at both minima's structures, and not at the other points. The points take a looser SCF tolerance than the default, which moved a test's energy by under 0.2 meV. Where the carrier leaves its orbital on the defect, the difference of the two curves is extended as a straight line. Levels have Kumagai and Oba's correction (Phys. Rev. B 89, 195205), and count from that method's own band edges. The ions beyond the cell are added, as a second vibration that a point charge displaces, to the relaxation energies, Huang–Rhys factors, light, barriers and cross-sections. Cross-sections follow Alkauskas, Yan and Van de Walle (Phys. Rev. B 90, 075202), on each method's anharmonic curves. All take HSE06's electron–phonon coupling with the bands within 26 meV of the edge, uncorrected for the cell's charge, and a point charge's Sommerfeld factor at HSE06's harmonic mean mass. That analysis is by our own code. There is no spin–orbit coupling, dispersion term, vibrational entropy or narrowing of the gap by vibrations.", "lab_check": {"result": "This kind missed most of the marks that were set before it was compared with measurements. Only its levels passed. The figures are HSE06's, mostly for Si, Ge and GaN, and no gate oxide or silicon nitride was checked.", "levels": "Passed in HSE06 and DD-r²SCAN, and missed in the other two. 55 of 57 were found, and missed by 0.13 eV on average (10% of the gap), and by up to 0.67. DD-r²SCAN's missed by 0.13, HISS's by 0.18 and r²SCAN's by 0.28. Differences within a host missed by 0.14 eV, which is 90% of their mean size, though those over 0.2 eV had the right sign in 93% of pairs. The only three in oxides (Ga₂O₃ and ZnO) were all about 0.4 eV too shallow (34 to 71% of their depth). HSE06's gaps of GaN and AlN are 8% too narrow, and the other hybrids' 5 to 16% too wide. Oxides' gaps may be further off.", "relaxation_energies": "Missed. 20 were too large by 0.17 eV on average (53% of the measured mean), as an offset and not a factor, and the other hybrids' were larger still. In GaN about 0.07 eV of that comes from how the measured ones are defined. Changes within a host were good to 28%, and those over 0.1 eV had the right sign in 96% of pairs. Ten phonon energies were 37% too low, largely as they leave out the ions beyond the cell.", "light": "Missed. All 16 energies were too low, by 0.45 eV on average (17%; DD-r²SCAN's missed by 12% and HISS's by 11%) and by up to 1.3 in ZnO, though changes over 0.2 eV within a host all had the right sign. Ten widths in GaN were within 11% on average, but their order was unreliable.", "cross_sections": "Missed badly. 30 of 44 got a value. The 16 that release under three times their relaxation energy were off by a median factor of 10, and by up to 10⁵. The other 14 were off by a median factor of about 6,000, and by up to 10¹⁰ or more, nearly all too low, as were all 7 at attractive centres.", "barriers": "Missed. The cross-sections' own had a value for only 11, which missed by 0.02 eV on average, or as much as their size. Of the 16 classical barriers on the curves, 8 were under 0.1 eV, and the rest were 0.12 to 2.3 eV. So a high barrier or a small cross-section here doesn't show that the real capture is slow."}, "known_error": "A random sample, of 69 levels of 25 defects, was repeated in HSE06 in a cell about twice as large, at one k-point. In gaps over 2 eV the levels moved by 0.3% of the gap on average, the relaxation energies by 1.5% of their mean and the barriers by 5% of theirs. In narrower gaps those were 1.3%, 7% and 27%, the last mostly in a few cases. Cross-sections typically moved under twofold, but at worst by over 10⁵ (in Ge). By the later, fuller set of those repeats, about one in nine distances between the minima, and one in seven Huang–Rhys factors, moved by 10% or more. Searching 26 crossings in all coordinates changed their barriers by about 20% of their mean, and lowered 5 by over 0.1 eV. In a small cell, VASP's HSE06 repeated 172 sums of the two relaxation energies to 0.3% of their mean in the wider gaps, and to 0.5% in the narrower. In one more it ended in another electronic state, and was 55% higher. A barrier that rests on an extended curve is rough. Searching 61 defects again, with three times the random moves, found a lower state at 7 of their 183 stable charges (4%).", "definitions": "Q is the mass-weighted distance along the straight line from the higher charge's minimum (x = 0) to the lower's (x = 1). A charge's relaxation energy is its energy at the other's structure above its own minimum. Its phonon energy is from the cell's curvature along Q about that minimum, and its Huang–Rhys factor counts the phonons in its relaxation. A barrier on the curves is the least classical energy at which the two states meet, with the carrier at its band's edge. Tunnelling or a crossing off the line can make a real activation energy far lower, and a repulsive centre's field adds to it. Marcus's is (released − λ)²/4λ, for the mean relaxation energy λ, where the two are within twofold. A capture is inverted if it releases more than the final charge's relaxation energy. Light's energies are vertical ones, between the level and that band's edge. They're given where they lie in the gap and both charges keep the carrier on the defect, and don't show that it glows. A width is at half height, for a Gaussian. It takes one vibration along the line for all those in the cell, and so is narrower than they would give wherever soft and stiff ones both take part. A cross-section is for direct capture by many phonons alone, into one final structure, and is the coefficient over √(3kT/m), with the density-of-states mass. It leaves out capture through excited or hydrogen-like states, other vibrations, Auger capture and light, so a real one can be far larger. The carrier is taken to be in its band, though many oxides trap holes by themselves. A host's atom between the sites, with an empty site beside it, has sometimes just swung aside by about 1 Å, with its bonds whole. A small v is a vacancy.", "notes_with_values_in_HSE06_unless_they_name_another_method": ["Some of these results are doubtful; see the notes after them."], "band_gap_eV": {"HSE06": 7.82, "DD-r²SCAN": 10.58, "HISS": 8.97, "r²SCAN": 6.61}, "level_above_valence_band_eV": {"HSE06": 0.5, "DD-r²SCAN": 2.25, "HISS": 1.11, "r²SCAN": -0.03}, "distance_between_the_minima_u½Å": {"HSE06": 2.39, "DD-r²SCAN": 2.55, "HISS": 2.53, "r²SCAN": 1.26}, "longest_move_of_an_atom_Å": {"HSE06": 0.19, "DD-r²SCAN": 0.21, "HISS": 0.2, "r²SCAN": 0.09}, "part_of_each_relaxation_energy_from_ions_beyond_the_cell_eV": 0.33, "states": [{"charge": 1, "net_spin_μB": 1, "structure_in_HSE06": "One Ga lies on a 4-fold site of Si, with 4 O at 1.75 to 1.94 Å. One As lies on a 4-fold site of Si, with 4 O at 1.65 to 1.68 Å. Those two atoms are 3.15 Å apart.", "relaxation_is_a_rough_one_from_an_extended_curve_in": "HSE06 and r²SCAN", "relaxation_energy_eV": {"HSE06": 0.95, "DD-r²SCAN": 1.55, "HISS": 1.4, "r²SCAN": 0.5}, "phonon_energy_meV": {"HSE06": 34, "DD-r²SCAN": 38, "HISS": 37, "r²SCAN": 29}, "Huang_Rhys_factor": {"HSE06": 21.0, "DD-r²SCAN": 35.0, "HISS": 31.0, "r²SCAN": 8.6}}, {"charge": 0, "net_spin_μB": 0, "structure_in_HSE06": "One Ga lies on a 4-fold site of Si, with 4 O at 1.78 to 1.89 Å. One As lies on a 4-fold site of Si, with 4 O at 1.63 to 1.68 Å. Those two atoms are 3.21 Å apart.", "relaxation_energy_eV": {"HSE06": 1.5, "DD-r²SCAN": 1.77, "HISS": 1.73, "r²SCAN": 0.58}, "phonon_energy_meV": {"HSE06": 44, "DD-r²SCAN": 47, "HISS": 47, "r²SCAN": 36}, "Huang_Rhys_factor": {"HSE06": 29.0, "DD-r²SCAN": 33.0, "HISS": 33.0, "r²SCAN": 9.5}}], "electron_capture": {"reaction": "As_Si–Ga_Si(+1) + e⁻ → As_Si–Ga_Si(0)", "centre": "attractive", "energy_released_eV": {"HSE06": 7.32, "DD-r²SCAN": 8.33, "HISS": 7.86, "r²SCAN": 6.64}, "barrier_on_the_curves_eV": {"HSE06": "over 2.5", "DD-r²SCAN": "over 2.5", "HISS": "over 2.5", "r²SCAN": "over 2.5"}, "Marcus's_barrier_eV": {"HSE06": "over 2.5", "DD-r²SCAN": "over 2.5", "HISS": "over 2.5", "r²SCAN": "over 2.5"}, "emitted_light_eV": {"HSE06": 5.82, "DD-r²SCAN": 6.56, "HISS": 6.13, "r²SCAN": 6.06}, "its_width_at_0_K_eV": {"HSE06": 0.71, "DD-r²SCAN": 0.75, "HISS": 0.74, "r²SCAN": 0.54}, "absorbed_light_that_frees_the_carrier_eV": {"DD-r²SCAN": 9.89}, "doubts_on_the_cross_section": "In HSE06 the capture releases over three times its relaxation energy, where one vibration gives far too little, and other routes usually take over. An attractive centre often captures much faster through its hydrogen-like states.", "direct_multiphonon_cross_section_at_300_K_cm²": {"HSE06": "under 1e-24", "DD-r²SCAN": "under 1e-24", "HISS": "under 1e-24", "r²SCAN": "under 1e-24"}, "in_HSE06": {"coupling_eV_per_u½Å": 0.02, "coupling_taken_at": "As_Si–Ga_Si(+1)", "Sommerfeld_factor_at_300_K": 25.0}}, "hole_capture": {"reaction": "As_Si–Ga_Si(0) + h⁺ → As_Si–Ga_Si(+1)", "centre": "neutral", "energy_released_eV": {"HSE06": 0.5, "DD-r²SCAN": 2.25, "HISS": 1.11, "r²SCAN": -0.03}, "barrier_rests_on_an_extended_curve_in": "HSE06, DD-r²SCAN, HISS and r²SCAN", "barrier_on_the_curves_eV": {"HSE06": 0.07, "HISS": 0.03}, "Marcus's_barrier_eV": {"HSE06": 0.11, "DD-r²SCAN": 0.05, "HISS": 0.03, "r²SCAN": 0.15}, "emitted_light_eV": {"DD-r²SCAN": 0.7}, "absorbed_light_that_frees_the_carrier_eV": {"HSE06": 2.0, "DD-r²SCAN": 4.02, "HISS": 2.84, "r²SCAN": 0.55}, "doubts_on_the_cross_section": "A value over 1.0e-14 cm² passes what s-wave scattering allows at 300 K, so it only shows that the capture is very fast.", "direct_multiphonon_cross_section_at_300_K_cm²": {"HSE06": 4e-15, "DD-r²SCAN": 3.3e-15, "HISS": 1.2e-14, "r²SCAN": 4.5e-17}, "its_range_among_the_hybrids_in_decades": 0.6, "in_HSE06": {"coupling_eV_per_u½Å": 0.032, "coupling_taken_at": "As_Si–Ga_Si(+1)", "Sommerfeld_factor_at_300_K": 1.0, "coefficient_at_300_K_cm³_per_s": 2.3e-08, "cross_section_cm²": {"150 K": 4.7e-15, "450 K": 3.9e-15}, "its_activation_energy_near_300_K_eV": 0.0}}, "agreement_between_methods": {"the_level_lies": {"in the gap's lower half": "HSE06, DD-r²SCAN and HISS", "outside the gap": "r²SCAN"}, "the_lower_barrier_on_the_curves_is": {"the hole's": "HSE06, DD-r²SCAN, HISS and r²SCAN"}, "the_electron's_capture_is": {"inverted": "HSE06, DD-r²SCAN, HISS and r²SCAN"}, "the_hole's_capture_is": {"not inverted": "HSE06, HISS and r²SCAN", "inverted": "DD-r²SCAN"}, "range_of_λ_among_the_hybrids_as_percent_of_its_mean": 30}, "atoms_in_HSE06": {"orbital_that_takes_the_carrier": "By Löwdin's projections at x = 0.5 and one k-point, which can make like atoms differ, it has 64% on O7 (mostly p), 8% on O9 (mostly p), 7% on O10 (mostly p) and 5% on O5 (mostly p), and 5% on the half of the atoms that is furthest from the defect.", "bonds_and_near_distances_that_change_most_Å_from_+1_to_0": ["O7–Ga1 1.943 → 1.779", "Si1–O7 1.700 → 1.584", "O1–Ga1 1.842 → 1.887", "O5–Ga1 1.752 → 1.789", "Si1–O8 1.584 → 1.620", "Si1–O10 1.589 → 1.624"], "columns": "atom | place at x = 0, in Å from the defect's middle | move to x = 1, in Å | moments at x = 0 and 1, in μB | Bader charges likewise", "nearest_atoms": ["Ga1 | 0.71 -1.07 0.91 | 0.18 0.00 0.05 | 0.01 0.00 | 2.05 2.06", "As1 | -0.71 1.07 -0.91 | 0.02 -0.03 0.03 | 0.00 0.00 | 3.04 3.03", "O1 | 0.26 0.62 0.34 | 0.00 -0.01 0.03 | 0.00 0.00 | -1.24 -1.23", "O2 | -1.67 -0.17 -1.49 | -0.01 0.01 0.00 | 0.00 0.00 | -1.42 -1.42", "O3 | -1.73 2.27 -0.37 | 0.01 -0.01 0.00 | 0.00 0.00 | -1.41 -1.42", "O4 | 0.21 1.60 -2.21 | 0.00 -0.01 0.01 | 0.00 0.00 | -1.42 -1.43", "O5 | 0.89 -2.13 -0.47 | -0.08 -0.01 0.00 | 0.02 0.00 | -1.50 -1.53", "O6 | -0.19 -1.57 2.33 | -0.01 -0.03 -0.07 | 0.01 0.00 | -1.50 -1.53", "O7 | 2.46 -0.62 1.62 | 0.07 -0.07 -0.09 | 0.79 0.00 | -0.89 -1.53", "Si1 | 3.40 -1.34 2.83 | -0.04 0.07 -0.10 | 0.02 0.00 | 3.33 3.34", "O8 | 2.71 -2.67 3.35 | 0.04 0.02 -0.01 | 0.00 0.00 | -1.67 -1.68", "O9 | 3.42 -0.20 3.94 | 0.01 -0.03 0.03 | 0.05 0.00 | -1.63 -1.68", "O10 | 4.75 -1.61 2.04 | 0.12 0.05 0.15 | 0.06 0.00 | -1.63 -1.67"]}, "curves_in_HSE06": {"columns": "x | Q in u½Å | the cell's energy in eV above its own minimum, of As_Si–Ga_Si(+1) | of As_Si–Ga_Si(0). Brackets mark a point that the curve leaves out, as one charge's electrons are changing their state there or before it, and a dash one that wasn't obtained.", "points": ["-1.82 | -4.34 | 2.598 | 7.428", "-1.33 | -3.17 | 1.397 | 5.334", "-0.87 | -2.07 | 0.598 | 3.616", "-0.43 | -1.03 | 0.148 | 2.245", "0.00 | 0.00 | 0.000 | 1.166", "0.25 | 0.60 | 0.048 | 0.680", "0.50 | 1.19 | 0.182 | 0.313", "0.75 | 1.79 | 0.360 | 0.081", "1.00 | 2.39 | (0.530) | 0.000", "1.33 | 3.18 | (0.783) | 0.155", "1.65 | 3.93 | – | 0.616", "1.96 | 4.68 | – | 1.415", "2.28 | 5.44 | – | 2.615"]}, "host_crystal": {"primitive_cell_Å": ["4.9192 0.0000 0.0000", "-2.4596 4.2602 0.0000", "0.0000 0.0000 5.4160"], "supercell_matrix": [[-2, 1, 0], [-2, -3, 0], [2, 1, 2]], "nearest_image_Å": 13, "means_over_directions_in_r²SCAN": {"optical_permittivity": 2.4, "static_permittivity": 4.5, "mean_longitudinal_optical_phonon_meV": 124}, "masses_of_one_band_and_valley_in_HSE06": {"electron": {"density_of_states": 0.49, "harmonic_mean": 0.49}, "hole": {"density_of_states": 4.2, "harmonic_mean": 3.0}}}, "notes_on_the_results": {"notes_with_values_in_HSE06_unless_they_name_another_method": ["In HISS the carrier changes its orbital on the defect between the minima. The curves keep to one orbital, so barriers beyond that change are less sure.", "In r²SCAN the level lies outside the gap, so one of the two charges would give up its carrier to a band.", "A level that involves a strongly relaxed state can depend on the cell. "]}, "run_times": ["HSE06 relaxation and search for lower electronic states in our DFT code, 3 runs (144 atoms): 17 to 41 s each on one H100.", "HSE06 in our DFT code: both charges' relaxations, the points of both curves, and the searches for lower electronic states (144 atoms): 130 s on one H100.", "HSE06 relaxation of the perfect supercell, and band edges in the primitive cell, in our DFT code (144 atoms): 15 s on one H200.", "HSE06 electron–phonon couplings with the band edges in our DFT code (144 atoms): 117 s on one H100.", "DD-r²SCAN in our DFT code: both charges' relaxations, the points of both curves, and the searches for lower electronic states (144 atoms): 221 s on one H100.", "DD-r²SCAN relaxation of the perfect supercell, and band edges in the primitive cell, in our DFT code (144 atoms): 14 s on one H200.", "HISS in our DFT code: both charges' relaxations, the points of both curves, and the searches for lower electronic states (144 atoms): 258 s on one H100.", "HISS relaxation of the perfect supercell, and band edges in the primitive cell, in our DFT code (144 atoms): 24 s on one H200.", "r²SCAN in our DFT code: both charges' relaxations, the points of both curves, and the searches for lower electronic states (144 atoms): 656 s on 32 vCPUs (AMD EPYC 9755).", "r²SCAN relaxation of the perfect supercell, and band edges in the primitive cell, in our DFT code (144 atoms): 10 s on 32 vCPUs (AMD EPYC)."]}